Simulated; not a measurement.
{"formula": "Mg2ZnTe3", "space_group": "Cc", "property": "point defect", "of": {"defect": "Li on Zn's site"}, "method": {"name": "HSE06 supercell at one k-point, with the atoms held where r²SCAN+rVV10 left them after a search in PBEsol, and corrected for its size", "program": "VASP 6.6.1, with our DFT code for the band gap and the permittivities, and pydefect 0.10.1 for the correction", "known_error": "Only two deep acceptors' levels were checked, which were 0.06 and 0.13 eV deeper than measured; it binds localised holes less deeply than our study in r²SCAN, by up to 2 eV in the widest gaps."}, "notes": ["Charges from +1 to −1 were calculated, in a supercell of 48 atoms whose images lie 11.8 Å apart. There, at one mean-value k-point, away from Γ, VASP relaxed ten defect structures with PBEsol, and then, with r²SCAN+rVV10, the best at each charge that the defect held. A relaxation stops, often at its first step in the second functional, once it is predicted to gain under 4 meV more in the first or 8 meV in the second, and that gain is counted. One that runs out of steps may have up to 50 meV left. The size correction (after Kumagai and Oba) uses a static permittivity of 8.2.", "Only the nearest neighbours are listed, so longer bonds may be left out.", "The remaining notes are on the crystal's structure and ground state.", "The gap in r²SCAN+rVV10 is typically 20 to 30% too narrow, by our tests.", "With spin–orbit coupling a gap in r²SCAN+rVV10 is usually too narrow, so it needn't be nearer the real one than the gap without."], "caution": "Some of these results are doubtful; see the notes after them.", "structure": {"cell": {"a": 7.737, "b": 13.444, "c": 7.714, "beta": 109.17}, "sites": [["Mg", "4a", 0, 0.0841, 0], ["Mg", "4a", 0.0006, 0.253, 0.5006], ["Zn", "4a", 0.0012, 0.4199, 0.0014], ["Te", "4a", 0.3633, 0.4159, 0.1189], ["Te", "4a", 0.3799, 0.2421, 0.6199], ["Te", "4a", 0.3824, 0.077, 0.1364]], "relaxed_in": "r²SCAN+rVV10", "starting_structure": "a calculated one from the Alexandria database"}, "values": {"host_band_gap_eV": 2.93, "stable_charges": [0, -1], "further_charges_may_be_stable": true, "transition_levels": [{"charges": "0/-1", "above_valence_band_eV": null, "below_conduction_band_eV": null}]}, "ground_state": {"method": "r²SCAN+rVV10", "program": "our DFT code", "energy_above_hull_meV_per_atom": 14, "magnetic_order": "none"}, "notes_on_the_results": {"notes": ["VASP then ran HSE06 on two of the defect's structures and on the perfect cell, with the atoms held. Those are the states that were stable in r²SCAN or might become so, and the hybrid hasn't tested any other charge. The valence-band top is the perfect cell's highest level, moved by r²SCAN's step from its k-point to the true top, and the gap of 2.9 eV is HSE06's by our DFT code. These values leave out spin–orbit coupling, which narrows the ground state's gap by 0.25 eV.", "As the Fermi level rises through the gap, the defect's charge goes from 0 to −1. (0/−1) isn't settled: at a charge of 0, the study in r²SCAN, with self-interaction taken out, traps its hole, and the hybrid binds it less than that study does, and by under 0.6 eV if at all, on a structure from that study. It isn't known whether the defect can turn positive.", "Counting from the valence-band top, the study from r²SCAN+rVV10's energies, in the same gap, has (0/−1) at 0.46 eV. That study's energy at a charge of 0 isn't plain r²SCAN's, whose self-interaction tends to spread a carrier. The trapped hole's energy is taken from its orbital, as calculated in the same structure without that carrier.", "At a charge of −1, it has 4 Te at 2.69 to 2.71 Å, where Zn had 4 Te at 2.65 Å.", "With self-interaction taken out, the study in r²SCAN traps a hole 0.46 eV from the valence-band top, at a charge of 0. Methods can differ by half an eV or more on such a carrier, even on one structure.", "These further numbers aren't settled. A state at a charge of 0 isn't counted, since a carrier is bound less than in r²SCAN with its self-interaction taken out. If it is counted, then by HSE06's own states, at 0 and −1, (0/−1) lies 0.17 eV above the valence-band top. The energy of so spread a hole depends on the cell. At its one k-point, the perfect crystal's highest filled level lies 0.07 eV below the valence-band top, and the hole gains up to 0.09 eV by exchange with itself.", "No starting structure put a second hole into the first one's distortion, so a state with two may lie lower than any here, which would deepen its level or add one.", "HSE06 often makes so wide a gap too narrow, by a few tenths of an eV or, in the widest, by over 2 eV, so levels may lie further from one edge or both than is given, and one just inside the true gap may be missed."]}, "run_times": {"this_property": ["Our DFT code, r²SCAN single point, 2 runs (12 atoms): 28 s (3×3×3 k-mesh) and 40 s (5×5×5 k-mesh) on 4 vCPUs.", "Our DFT code, r²SCAN single point with band energies, 3 runs (12 atoms): from 17 s (4×4×4 k-mesh, bands at 4 k-points) to 2.6 min (3×3×3 k-mesh, bands at 80 k-points) on 4 vCPUs, summing to 3.2 min.", "Our DFT code, HSE06 single point with band energies (12 atoms, 3×3×3 k-mesh, bands at 3 k-points): 75 s on 16 vCPUs (AMD EPYC).", "Our DFT code, r²SCAN DFPT Γ-point phonons, permittivity and Born charges with their ground state (12 atoms, 36 k-points, further k-points of its own for the field's response): 8.8 min on 4 vCPUs (Intel Xeon Platinum 8259CL).", "pydefect, finite-size charge corrections, 17 runs: 2 to 4 s each on 4 vCPUs (AMD EPYC), summing to 50 s.", "Its runs, timed or not, include those on the perfect crystal, and the semilocal search for the defect's structures."]}}